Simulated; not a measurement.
{"formula": "Ga3AsTe3", "space_group": "Pmn2_1", "property": "Bader charges", "method": {"name": "r²SCAN+rVV10, with Bader's analysis of the density", "program": "our DFT code", "known_error": "In our tests on over 100 crystals, our DFT code's and VASP's mean charges of an element differed by 0.01 e in the median, and by about 0.3 e at most, in perchlorates, where our DFT code's match a calculation with all the electrons."}, "notes": ["Sites are numbered by element in the order of the structure's list, and are given only where an element's atoms differ by 0.05 e or more.", "A Bader charge is not an oxidation state: in a salt it's usually smaller, and in an alloy it also counts how the atoms share the space.", "Our own script averages the atoms' charges, and gives any maximum of the density on a bond between two like atoms of a non-metal or metalloid to those atoms.", "The values leave out spin–orbit coupling."], "caution": "The crystal's structure or ground state is in some doubt; see the notes after the results.", "structure": {"cell": {"a": 4.104, "b": 16.534, "c": 5.875}, "sites": [["Ga", "2a", 0, 0.0555, 0], ["Ga", "2a", 0, 0.5689, 0.0201], ["Ga", "2a", 0, 0.8165, 0.0262], ["As", "2a", 0, 0.9399, 0.2608], ["Te", "2a", 0, 0.1911, 0.2392], ["Te", "2a", 0, 0.4283, 0.2334], ["Te", "2a", 0, 0.6917, 0.2842]], "relaxed_in": "r²SCAN+rVV10", "starting_structure": "a calculated one from the Alexandria database"}, "values": {"mean_charges_e": {"Ga": 0.7, "As": -0.73, "Te": -0.46}, "charges_of_unlike_sites_e": {"Ga1": 0.73, "Ga2": 0.67, "Ga3": 0.69}, "mean_basin_volumes_Å3": {"Ga": 17.7, "As": 29.5, "Te": 38.9}}, "ground_state": {"method": "r²SCAN+rVV10", "program": "our DFT code", "energy_above_hull_meV_per_atom": 17, "magnetic_order": "none"}, "notes_on_the_results": {"notes": ["The remaining notes are on the crystal's structure and ground state.", "Learned potentials relaxed some other structures of this formula and put them higher, and DFT didn't calculate them, so one may still be lower.", "In r²SCAN+rVV10, a gap as narrow as this crystal's is often half the real one, or less."]}, "run_times": {"this_property": ["Our DFT code, r²SCAN+rVV10 single point with Bader charges (14 atoms, 112 k-points): 68 s on 4 vCPUs (AMD EPYC)."]}}